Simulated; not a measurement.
{"formula": "Tm2S3", "space_group": "Ia-3", "property": "relaxed structure and ground state", "method": {"name": "RPBE", "program": "our DFT code", "in_general": "The crystal is relaxed with density functional theory in our DFT code, a plane-wave PAW code, using RPBE, a GGA functional, with spin. DFT starts from a learned potential's guess (PET-MAD or PET-OMat) where that lies near the starting structure, and from the starting structure too where the guess goes far. A few collinear magnetic orders are tried wherever a moment survives, and the relaxation keeps the starting symmetry unless such an order lowers it. All this is at 0 K, for perfectly ordered crystals, without zero-point energy, spin–orbit coupling, a Hubbard U or long-range dispersion forces.", "caveats": ["Tm's empty 4f level may really lie below the conduction band, and narrow the gap.", "Holding 4f in the core can leave false steps in formation energy against La and Lu, which keep it in the valence. We haven't measured them in RPBE. A frozen 4f shell overstates the lanthanides' contraction. In our r²SCAN tests against measured cells, insulators' volumes were typically 2% too large with Pr or Nd and 1 to 2% too small with Dy to Tm, against 0.5% too large with Y, La or Lu.", "Our PAW files hold the 4f electrons of Tm in the core, as those of a trivalent ion, so its 4f moments and levels are left out unless a method treats that shell by name."]}, "notes": ["Tm is calculated as trivalent, with its 4f electrons held in the core, so their moment and levels are left out. Its PAW file is pslibrary's, regenerated by Quantum ESPRESSO 7.5's atomic code with an added f projector that was set by agreement with VASP.", "Holding 4f in the core can leave false steps in formation energy against La and Lu, which keep it in the valence. We haven't measured them in RPBE. A frozen 4f shell overstates the lanthanides' contraction. In our r²SCAN tests against measured cells, insulators' volumes were typically 2% too large with Pr or Nd and 1 to 2% too small with Dy to Tm, against 0.5% too large with Y, La or Lu. Tm's empty 4f level may really lie below the conduction band, and narrow the gap."], "structure": {"cell": {"a": 12.679}, "sites": [["Tm", "8a", 0, 0, 0], ["Tm", "24d", 0.2977, 0, 0.25], ["S", "48e", 0.09, 0.1425, 0.6336]], "relaxed_in": "RPBE", "starting_structure": "a measured one from the Crystallography Open Database", "before_relaxation": {"space_group": "Ia-3", "cell": {"a": 12.489}, "sites": [["Tm", "8a", 0, 0, 0], ["Tm", "24d", 0.2978, 0, 0.25], ["S", "48e", 0.0891, 0.1438, 0.6334]]}}, "values": {"volume_Å3_per_atom": 25.48, "density_g_per_cm3": 5.66, "formation_energy_eV_per_atom": -2.032, "band_gap_eV": 2.45, "least_direct_gap_eV": 2.45, "magnetic_order_without_4f_moments": "none"}, "measured": ["Measured at an unlisted temperature: a = 12.489 Å (Zhurnal Neorganicheskoi Khimii 35, 869, 1990; COD 1537163). The relaxed volume is 4.6% larger. In the measured cell, the relaxed fractional coordinates put every atom within 0.02 Å of its measured place."], "notes_on_the_results": {"notes": ["Relaxed Tm₂S₃: space group Ia-3, 40 atoms in the primitive cell, 25.48 Å³ per atom, 5.66 g/cm³", "Neighbours: Tm1 has 6 S at 2.73 Å [TmS₆ octahedron, angles 83 to 97°]. Tm2 has 6 S (2 at 2.73, 2 at 2.74 and 2 at 2.75 Å). S has 4 Tm (2 at 2.73, 1 at 2.74 and 1 at 2.75 Å).", "Formation energy: −2.032 eV per atom, from hcp Tm (space group P6_3/mmc) and orthorhombic S₈ (space group Fddd).", "Magnetism: no moments survive from a start with parallel spins. Tm's 4f moment is left out, since its 4f electrons are held in the core.", "Band gap (RPBE): 2.45 eV, direct, at Γ."]}, "run_times": {"this_calculation": ["The learned potential PET-OMat, first guess at the structure, which DFT may not use (40 atoms): 7 s on 4 vCPUs (Intel Xeon).", "Our DFT code, RPBE single point (40 atoms, 3×3×3 k-mesh, spin-polarised): 39 s on 4 vCPUs (AMD EPYC).", "Our DFT code, RPBE single point (40 atoms, 4×4×4 k-mesh): 7 s on 16 vCPUs (AMD EPYC).", "Our DFT code, RPBE relaxation (40 atoms, 3×3×3 k-mesh, 8 steps): 98 s on 16 vCPUs (AMD EPYC).", "Our DFT code, RPBE single point with band energies (40 atoms, 3×3×3 k-mesh, bands at 8 k-points): 10 s on 16 vCPUs (AMD EPYC).", "Our DFT code, RPBE single point with band energies (40 atoms, 3×3×3 k-mesh, bands at 2 k-points): 17 s on 4 vCPUs (AMD EPYC).", "Together these used 35 vCPU-minutes."]}}